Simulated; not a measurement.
{"formula": "La2PdGa10", "space_group": "I4/mmm", "property": "surface energy and work function", "of": {"face": "(1 1 6)", "termination": "Ga, with 3 Ga at 0.47 Å beneath it as cut"}, "method": {"name": "r²SCAN on a slab", "program": "dft", "known_error": "In our r²SCAN tests, work functions were 0.2 eV too low on average and up to 0.7 (37 faces of 16 crystals), and five elements' mean surface energies within 21% of measurement; compounds' are untested."}, "notes": ["The surface stress is rough: in our test on one face of a metal, it went from 0.8 to 1.9 N/m with the mesh and the thickness.", "The cut breaks 16.0 Ga–Ga (2.60 to 3.12 Å), 16.0 La–Ga (3.30 to 3.52 Å) and 4.0 Pd–Ga (2.58 Å) bonds per nm², for the two new faces together.", "The slab is bare and stoichiometric. A learned potential (PET-OMat) chose its cut and starting positions, from which r²SCAN relaxed it. A reconstruction may have been missed, and no other thickness was tried."], "structure": {"cell": {"a": 4.416, "c": 26.056}, "sites": [["La", "4e", 0, 0, 0.1448], ["Pd", "2a", 0, 0, 0], ["Ga", "4d", 0, 0.5, 0.25], ["Ga", "4e", 0, 0, 0.3025], ["Ga", "4e", 0, 0, 0.3961], ["Ga", "8g", 0, 0.5, 0.0509]], "relaxed_in": "r²SCAN", "starting_structure": "a calculated one, made by putting other elements into a structure from the Materials Project or the Crystallography Open Database and relaxing it with the learned potential PET-OMat", "slab": {"atoms": 65, "thickness_A": 12.7, "surface_cell": {"a": 6.24, "b": 16.05, "gamma": 90.0}}}, "values": {"surface_energy_J_per_m2": 0.9, "work_function_eV": 4.15, "tensile_surface_stress_averaged_over_directions_N_per_m": 2.7, "outer_atoms_move_out_from_slab_middle_A": {"Ga": -0.05}}, "ground_state": {"method": "r²SCAN", "program": "dft", "energy_above_hull_meV_per_atom": 0, "magnetic_order": "none"}, "run_times": {"this_property": ["The learned potential PET-OMat, first guess at the structure, which DFT may not use (13 atoms): 10 s on 4 vCPUs (AMD EPYC).", "The learned potential PET-OMat, screening and relaxations of candidate slabs, 4 runs: from 59 s (at most 112 atoms, 1 face) to 7.3 min (at most 112 atoms, 13 faces) on 16 vCPUs, summing to 11 min.", "r²SCAN relaxation in a fixed cell, 6 runs (cell with vacuum): from 55 s (13 atoms, 81 k-points, 6 steps) to 6.9 min (78 atoms, 18 k-points, 6 steps) on 16 vCPUs (Intel Xeon), summing to 18 min.", "r²SCAN single point, 11 runs: from 22 s (13 atoms, 169 k-points, cell with vacuum) to 3.5 min (39 atoms, 65 k-points, cell with vacuum) on 16 vCPUs, summing to 22 min.", "Together these used 14 vCPU-hours.", "These runs were for 6 cuts of its faces together."]}}